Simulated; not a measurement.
{"formula": "La4Mg5Ge6", "space_group": "Cmc2_1", "property": "plasma frequency and Fermi velocity", "method": {"name": "r²SCAN", "program": "The DFT code and BoltzTraP2 26.3.1", "known_error": "In our tests on 28 metals, its plasma frequencies missed the measured ones by 13% in the median and were mostly too high, most of all in the magnets Fe and FeSn, at 1.7 and 2.6 times the measured."}, "notes": ["BoltzTraP2 interpolated the bands from 6813 irreducible k-points. The sums over the Fermi surface are at 300 K, without spin–orbit coupling. The plasma frequency is Drude's, unscreened. All electrons are taken to have one mean free path λ, which isn't calculated. Correlations that make electrons heavier are left out."], "caution": "Some of these results are doubtful; see the notes after them.", "structure": {"cell": {"a": 4.513, "b": 20.185, "c": 16.257}, "sites": [["La", "4a", 0, 0.0118, 0], ["La", "4a", 0, 0.0319, 0.2623], ["La", "4a", 0, 0.1668, 0.8013], ["La", "4a", 0, 0.1764, 0.4426], ["Mg", "4a", 0, 0.1539, 0.1219], ["Mg", "4a", 0, 0.3006, 0.1199], ["Mg", "4a", 0, 0.3413, 0.7622], ["Mg", "4a", 0, 0.3512, 0.4809], ["Mg", "4a", 0, 0.4403, 0.1667], ["Ge", "4a", 0, 0.1147, 0.619], ["Ge", "4a", 0, 0.2233, 0.9802], ["Ge", "4a", 0, 0.2289, 0.2626], ["Ge", "4a", 0, 0.4289, 0.625], ["Ge", "4a", 0, 0.4339, 0.8957], ["Ge", "4a", 0, 0.4447, 0.3501]], "relaxed_in": "r²SCAN", "starting_structure": "a measured one from the Crystallography Open Database"}, "values": {"plasma_frequency_eV": 0.78, "rms_fermi_velocity_1e5_m_per_s": 2.55, "resistivity_times_mean_free_path_1e-16_ohm_m2": 219, "lowest_plasma_frequency_eV": 0.59, "highest_plasma_frequency_eV": 1.02, "resistivity_times_mean_free_path_along_best_axis_1e-16_ohm_m2": 138, "resistivity_times_mean_free_path_along_worst_axis_1e-16_ohm_m2": 338}, "ground_state": {"method": "r²SCAN", "program": "dft", "energy_above_hull_meV_per_atom": 0, "magnetic_order": "none"}, "notes_on_the_results": {"notes": ["The plasma frequency is 1.02 eV along a, 0.67 along c and 0.59 along b, with a root mean square of 0.78. On their own k-mesh, these sums have 0.089 states per eV and atom at the Fermi level.", "The resistivity times λ is 138 × 10⁻¹⁶ Ω m² along a, 285 along c and 338 along b, with a harmonic mean of 219.", "In this method it has few carriers, whose number rests on a slight overlap of the bands, so these figures are only rough.", "The remaining notes are on the crystal's structure and ground state.", "The ground state's bands, in r²SCAN, touch or overlap only slightly, and that functional can close a real gap."]}, "run_times": {"this_property": ["r²SCAN single point with band energies, 21 runs (30 atoms, 80 k-points): from 71 s (bands at 28 k-points) to 12 min (bands at 973 k-points) on 16 vCPUs (AMD EPYC), summing to 2.4 h.", "BoltzTraP2, band interpolation and Boltzmann transport, 6 runs (30 atoms): from 2 s (9 bands, 28 irreducible k-points) to 33 s (10 bands, 2,541 irreducible k-points) on 4 vCPUs (Intel Xeon), summing to 48 s.", "BoltzTraP2, band interpolation and Boltzmann transport (30 atoms, 10 bands, 6,813 irreducible k-points): 2.5 min on 32 vCPUs (AMD EPYC).", "Together these used 40 vCPU-hours."]}}